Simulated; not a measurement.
{"formula": "C7H6CuN4", "space_group": "Cmcm", "property": "band gap", "method": {"name": "HSE06, without phonons or spin–orbit coupling", "program": "dft", "known_error": "In our tests on 44 magnetic insulators of 3d metals, HSE06 missed the measured gap, mostly an edge of absorption, by 0.7 eV on average, and was usually too wide."}, "notes": ["Excitations within a partly filled d shell can absorb light far below this gap.", "Coordinates of k are in the reciprocal axes of the conventional cell.", "The remaining notes are on the crystal's structure and ground state.", "r²SCAN+rVV10 can choose the wrong magnetic order, or give one to a crystal that really has none."], "structure": {"cell": {"a": 8.863, "b": 11.738, "c": 7.28}, "sites": [["Cu", "4a", 0, 0, 0], ["C", "4c", 0, 0.2652, 0.25], ["C", "8g", 0.1417, 0.3348, 0.25], ["C", "16h", 0.2219, 0.376, 0.0996], ["N", "16h", 0.1576, 0.0645, 0.6576], ["H", "8f", 0, 0.2095, 0.1289], ["H", "16h", 0.1994, 0.3665, 0.5454]], "relaxed_in": "r²SCAN+rVV10", "starting_structure": "a measured one from the Crystallography Open Database"}, "values": {"band_gap_eV": 3.77, "gap_type": "indirect, but nearly direct", "valence_top_at": "zone-boundary point k = (0, 1, 0)", "conduction_bottom_at": "zone-boundary point k = (0, 0, 0.5)", "least_direct_gap_eV": 3.78, "least_direct_gap_at": "zone-boundary point k = (0, 1, 0)", "sizes_of_the_largest_moments_within_atomic_spheres_μB": {"Cu": 0.69}}, "ground_state": {"method": "r²SCAN+rVV10", "program": "dft", "energy_above_hull_meV_per_atom": 271, "band_gap_eV": 1.76, "magnetic_order": "antiferromagnetic"}, "run_times": {"this_property": ["HSE06 single point with band energies (36 atoms, 3×3×3 k-mesh, bands at 6 k-points, spin-polarised): 68 s on 16 vCPUs (AMD EPYC)."]}}